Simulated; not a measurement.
{"formula": "Sr4SnP", "space_group": "P4/mmm", "property": "electric field gradients and quadrupole couplings", "method": {"name": "r²SCAN", "program": "dft", "known_error": "In our tests on 74 crystals, none a known magnet or with a U, 83 quadrupole couplings lay typically 10% from the measured ones, but small ones can be far off, and in four salts with nearly degenerate d orbitals Fe's Mössbauer splittings were mostly 1.6 to 3 times too large."}, "notes": ["The gradients are for atoms at rest. Vzz is the tensor's principal value of largest size. A coupling is the size of eQVzz/h, for the isotope's tabulated quadrupole moment Q (Stone, IAEA, INDC(NDS)-0833, 2021).", "Spin–orbit coupling is left out, which can move the gradients at and beside Sn. In our tests it moved some heavy elements' by next to nothing, and Bi's in Bi₂Se₃ by over half.", "The gradients are those of the magnetic state, whose order, uneven filling of the orbitals or slight distortion can give a site a gradient or an asymmetry that the structure's symmetry forbids. Where it makes a site's atoms differ, the largest is given. An NQR line leaves out the hyperfine field of that order, which would split it."], "caution": "Some of these results are doubtful; see the notes after them.", "structure": {"cell": {"a": 5.389, "c": 7.665}, "sites": [["Sr", "4i", 0, 0.5, 0.2656], ["Sn", "1a", 0, 0, 0], ["P", "1d", 0.5, 0.5, 0.5]], "relaxed_in": "r²SCAN", "starting_structure": "a calculated one from the Alexandria database"}, "values": {"sites": {"Sr": {"Vzz_1e21_V_per_m2": -2.14, "asymmetry": 0.65, "Vzz_axis": "at right angles to c", "isotope": "87Sr", "quadrupole_coupling_size_MHz": 15.7, "highest_NQR_line_MHz": 2.53}, "Sn": {"Vzz_1e21_V_per_m2": 0.34, "asymmetry": 0.15}, "P": {"Vzz_1e21_V_per_m2": -0.03}}}, "ground_state": {"method": "r²SCAN", "program": "dft", "energy_above_hull_meV_per_atom": 54, "magnetic_order": "antiferromagnetic"}, "notes_on_the_results": {"notes": ["At Sn and P, a coarser mesh of k-points may change the gradient by up to a quarter, or by 0.04 × 10²¹ V/m² where it is small.", "At P the asymmetry comes out as 0.38. Only Vzz is given as a value, and it shows only that the gradient is near zero, since in a metal so small a one may be mostly the k-mesh's noise.", "The remaining notes are on the crystal's structure and ground state.", "Each spin is spread over several atoms or lies between them. The spin density's absolute value adds up to 0.59 μB per formula unit, and the moments within atomic spheres, without their signs, to 0.04. The state that counts as parallel spins has a net moment of 0.69 μB per formula unit. DFT often gives a metal weak moments that the real one lacks, so this one's may not be real."]}, "run_times": {"this_property": ["r²SCAN single point with electric field gradients, 2 runs (12 atoms, spin-polarised): 85 s (224 k-points) and 2.8 min (432 k-points) on 4 vCPUs (Intel Xeon)."]}}